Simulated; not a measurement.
{"formula": "EuTiO3Cl", "space_group": "C2/m", "property": "effective masses", "method": {"name": "r²SCAN without spin–orbit coupling or phonons, as the bare bands' conductivity masses, averaged over each edge's carriers at 300 K", "program": "The DFT code and BoltzTraP2 26.3.1", "known_error": "We have no test on magnets or on bands as narrow as its electrons' and holes', whose masses depend strongly on the functional, and whose real carriers often hop as small polarons."}, "notes": ["A carrier's mass is the harmonic mean over directions.", "The distance to the next band is the least at one k-point, among the states within 0.1 eV of the edge.", "A density-of-states mass is that of one band with both spins which would hold as many carriers.", "Spin–orbit coupling on its heavy atoms can change the masses markedly.", "The moments are held in their order, which a real crystal may have lost at 300 K. Another order, even of nearly the same energy, can halve or double a heavy mass.", "Coordinates of k are in the reciprocal axes of the conventional cell.", "The remaining notes are on the crystal's structure and ground state.", "r²SCAN puts Eu's filled 4f levels too high, which narrows the gap of a compound of divalent Eu or closes it, and its volume can be 5% too small. It also binds trivalent Eu too weakly, by about 0.6 eV for each Eu atom beyond its usual error, in our test against measurement.", "Beside the open 4f shell of trivalent Ce, Eu or Yb, the gap in r²SCAN usually opens at the 4f levels, and was 4 to 8 times too narrow in our tests on five oxides.", "r²SCAN can choose the wrong magnetic order, or give one to a crystal that really has none."], "caution": "Some of these results are doubtful; see the notes after them.", "structure": {"cell": {"a": 9.778, "b": 3.904, "c": 10.104, "beta": 106.62}, "sites": [["Eu", "4i", 0.2209, 0, 0.2043], ["Ti", "4i", 0.3803, 0, 0.5658], ["O", "4i", 0.168, 0, 0.4389], ["O", "4i", 0.3521, 0, 0.7411], ["O", "4i", 0.4233, 0, 0.3794], ["Cl", "4i", 0.112, 0, 0.9017]], "relaxed_in": "r²SCAN", "starting_structure": "a calculated one from the Materials Project"}, "values": {"electron_mass_mₑ": 7.0, "electron_masses_by_direction_mₑ": {"along b": 3.8, "at 15° from a": 8.3, "at 15° from the normal to the ab plane": 23}, "electron_density_of_states_mass_mₑ": 5.4, "effective_density_of_conduction_states_at_300_K_per_cm3": 3.2e+20, "conduction_bottom_at": "near k = (0.16, 0, 0.13)", "distance_to_the_next_conduction_band_of_its_spin_eV": 0.0, "distance_to_the_conduction_bottom_of_the_other_spin_eV": 2.9, "hole_mass_mₑ": 5.4, "hole_masses_by_direction_mₑ": {"along b": 4.1, "at 27° from the normal to the ab plane": 4.3, "at 27° from a": 12}, "hole_density_of_states_mass_mₑ": 6.8, "effective_density_of_valence_states_at_300_K_per_cm3": 4.4e+20, "valence_top_at": "near k = (0, 0.2, 0.5)", "distance_to_the_next_valence_band_of_its_spin_eV": 0.0, "distance_to_the_valence_top_of_the_other_spin_eV": 0.5}, "ground_state": {"method": "r²SCAN", "program": "dft", "energy_above_hull_meV_per_atom": 0, "magnetic_order": "ferromagnetic", "kind_of_order_is_decided_in_this_method": false}, "notes_on_the_results": {"notes": ["HSE06 puts the conduction bottom at Γ, so the electrons' masses may differ from these.", "HSE06 puts the valence top near k = (0.67, 0, −0.67), so the holes' masses may differ from these.", "The gap of these bands, 0.41 eV, is well under HSE06's, 3.06, so their edges may be other states than the real ones, or have other shapes.", "The remaining notes are on the crystal's structure and ground state.", "Its Eu has a moment of about 6 μB, which marks it as trivalent, or nearly so. The real trivalent ion has no moment in its ground state, since its orbital moment, which is left out here, cancels its spin. r²SCAN also puts its one empty majority-spin 4f level at or just above the Fermi level, which closes any real gap or makes it far too narrow.", "The magnetic order is undecided, since the lowest states are too close to rank with confidence.", "The gap depends on the order: in r²SCAN and on the same k-points, another state, with opposed spins and no net moment, has a gap that is 0.06 eV wider."]}, "run_times": {"this_property": ["r²SCAN single point with band energies, 6 runs (12 atoms, 320 k-points, spin-polarised): from 16 s (bands at 1 k-point) to 70 s (bands at 320 k-points) on 16 vCPUs, summing to 3.1 min.", "BoltzTraP2, band interpolation and Boltzmann transport (12 atoms, 8 bands, 540 irreducible k-points): 9 s on 4 vCPUs (Intel Xeon).", "Together these used 50 vCPU-minutes."]}}